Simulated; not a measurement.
{"formula": "La3Si2O8Cl", "space_group": "C2/c", "property": "band gap under pressure", "method": {"name": "r²SCAN, from cells of slightly less and more volume with the shape and atoms relaxed, at 0 K", "program": "dft", "known_error": "In our tests of r²SCAN on nine mostly stiff crystals without moments, the gap's dE/d ln V was on average 1.0 eV from the measured one and its dE/dP 7 meV per GPa, though a soft crystal's error per GPa can be many times that."}, "notes": ["The remaining notes are on the crystal's structure and ground state.", "The gap in r²SCAN is typically 20 to 30% too narrow, by our tests."], "values": {"gap_slope_with_pressure_meV_per_GPa": 61.7, "gap_slope_with_log_volume_eV": -6.5, "least_direct_gap_slope_with_log_volume_eV": -6.28, "hydrostatic_bulk_modulus_GPa": 105}, "structure": {"cell": {"a": 14.547, "b": 6.53, "c": 8.855, "beta": 98.39}, "sites": [["La", "4e", 0, 0.0676, 0.25], ["La", "8f", 0.1849, 0.3963, 0.67], ["Si", "8f", 0.1583, 0.0557, 0.0265], ["O", "8f", 0.0789, 0.1209, 0.5323], ["O", "8f", 0.145, 0.2354, 0.1467], ["O", "8f", 0.1545, 0.1175, 0.8486], ["O", "8f", 0.2412, 0.4435, 0.4187], ["Cl", "4e", 0, 0.5257, 0.25]], "relaxed_in": "r²SCAN", "starting_structure": "a measured one from the Crystallography Open Database"}, "ground_state": {"method": "r²SCAN", "program": "dft", "energy_above_hull_meV_per_atom": 0, "band_gap_eV": 5.3, "magnetic_order": "none"}, "notes_on_the_results": {"notes": ["With 2% less and more volume (steps of 0.02 in ln V), and the shape and atoms relaxed, the pressure changes by +2.23 and −1.98 GPa, which is a bulk modulus of 105 GPa. Each 1% of volume changes a by 0.47%, b by 0.31% and c by 0.19%, and the angles too.", "The r²SCAN gap changes by +131 meV when squeezed and by −129 meV when stretched, so dE/d ln V is −6.50 eV and dE/dP is 61.7 meV per GPa.", "The least direct gap changes by +127 meV when squeezed and by −124 meV when stretched, so its dE/d ln V is −6.28 eV and its dE/dP is 59.6 meV per GPa."]}, "run_times": {"this_property": ["r²SCAN relaxation in a fixed cell, 7 runs (28 atoms, 100 k-points): from 12 s (2 steps) to 74 s (4 steps) on 16 vCPUs, summing to 3.7 min.", "r²SCAN single point with band energies, 3 runs (28 atoms, 30 k-points, bands at 44 k-points): 8 to 26 s each on 16 vCPUs, summing to 42 s.", "Together these used 70 vCPU-minutes."]}}